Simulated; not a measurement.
{"formula": "CaWON2", "space_group": "P1", "property": "large polarons", "method": {"name": "r²SCAN, by Fröhlich's model and Feynman's solution of it, from the band masses, the Born charges and the vibrations at Γ", "program": "dft", "known_error": "In our tests on six simple semiconductors and halides, the electrons' coupling lay within 20% of the value that follows from measurements in five (listed by Devreese, arXiv:cond-mat/0004497) and was half of it in CuCl (whose measured phonon we took from memory), and holes, edges of d or f bands and compounds of Pb, Bi or Po weren't tested."}, "notes": ["Spin–orbit coupling is left out. Where an edge is made of the levels of W, other than s levels, it can change that carrier's mass severalfold, and the other values change with the mass.", "Masses are in electron masses, at the polar phonons' energy from each band edge, and α is the Fröhlich coupling. The model leaves out short-range forces, which can trap a carrier whatever its α.", "Here k is in the reciprocal vectors of the cell that is given."], "caution": "Some of these results are doubtful; see the notes after them.", "values": {"electron_frohlich_coupling": 1.28, "electron_polaron_binding_meV": 90, "electron_polaron_mass_m_e": 0.94, "hole_frohlich_coupling": 1.62, "hole_polaron_binding_meV": 115, "hole_polaron_mass_m_e": 1.7, "mean_longitudinal_polar_phonon_meV": 69}, "structure": {"cell": {"a": 5.516, "b": 5.533, "c": 9.632, "alpha": 74.29, "beta": 73.61, "gamma": 60.7}, "sites": [["Ca", "1a", 0, 0, 0], ["Ca", "1a", 0.2383, 0.2488, 0.2526], ["Ca", "1a", 0.4919, 0.49, 0.4991], ["Ca", "1a", 0.7449, 0.7788, 0.7348], ["W", "1a", 0.0939, 0.1504, 0.6344], ["W", "1a", 0.3542, 0.3984, 0.8727], ["W", "1a", 0.6291, 0.6328, 0.1173], ["W", "1a", 0.8778, 0.8561, 0.3672], ["O", "1a", 0.0791, 0.9032, 0.5303], ["O", "1a", 0.5181, 0.0271, 0.5312], ["O", "1a", 0.5618, 0.3766, 0.0441], ["O", "1a", 0.7846, 0.2494, 0.3019], ["N", "1a", 0.0203, 0.4843, 0.0339], ["N", "1a", 0.2112, 0.3155, 0.7521], ["N", "1a", 0.232, 0.717, 0.255], ["N", "1a", 0.2987, 0.7505, 0.7863], ["N", "1a", 0.487, 0.9447, 0.992], ["N", "1a", 0.6839, 0.8099, 0.2595], ["N", "1a", 0.7647, 0.2073, 0.7671], ["N", "1a", 0.9605, 0.4802, 0.502]], "relaxed_in": "r²SCAN", "starting_structure": "a calculated one from the Open Quantum Materials Database"}, "ground_state": {"method": "r²SCAN", "program": "dft", "energy_above_hull_meV_per_atom": 0, "magnetic_order": "none"}, "notes_on_the_results": {"notes": ["ε∞ is 8.79 and ε₀ is 53.5, and 1/ε∞ − 1/ε₀, as a mean over directions, is 0.0940. The longitudinal polar modes that screen most lie between 35 and 116 meV. One mean stands for them only roughly.", "Electrons, at Γ: the conductivity mass is 0.70, and α uses ⟨√m⟩² = 0.86. Summed over the polar modes, α is 1.28, and with a mean phonon of 69 meV the length √(ħ/2mω) is 8.0 Å. The polaron is bound by 90.0 meV, and its mass is 0.94. With the band's anisotropy, the coupling is taken to add to the polaron's mass as α = 1.60 would in a round band. By direction and band, the masses run from about 0.42 to 4.9 or more, so one mass stands for them only roughly.", "Holes, at the zone-boundary point k = (0.5, 0.5, 0): the conductivity mass is 1.1, and α uses ⟨√m⟩² = 1.4. Summed over the polar modes, α is 1.62, and with a mean phonon of 69 meV the length √(ħ/2mω) is 6.3 Å. The polaron is bound by 115 meV, and its mass is 1.7. With the band's anisotropy, the coupling is taken to add to the polaron's mass as α = 2.17 would in a round band. By direction and band, the masses run from about 0.62 to 9.0 or more, so one mass stands for them only roughly.", "With so narrow a calculated gap, ε∞ and a light band's mass can be far off, and the polarons' values with them.", "The remaining notes are on the crystal's structure and ground state.", "At its size, the gap in r²SCAN is typically 20 to 40% too narrow, by our tests, and can be under half the real one."]}, "run_times": {"this_property": ["r²SCAN DFPT Γ-point phonons, permittivity and Born charges with their ground state (20 atoms, 108 k-points, further k-points of its own for the field's response): 2.9 min on 16 vCPUs (AMD EPYC).", "r²SCAN single point with band energies, 2 runs (20 atoms, 32 k-points, bands at 189 k-points): 22 to 27 s each on 16 vCPUs (AMD EPYC).", "Together these used 59 vCPU-minutes."]}}